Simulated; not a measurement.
{"conductor": "RhAl (CsCl type)", "boundary": "Σ53 (6-41)[11-2] symmetric tilt boundary", "disorientation_deg": 27.5, "series": ["The resistance of grain boundaries in RhAl (CsCl type): symmetric tilt about [11-2]", "The resistance of the Σ53 (6-41)[11-2] symmetric tilt boundary in cubic conductors"], "method": "Landauer transmission at zero bias between two semi-infinite perfect crystals, from plane-wave PAW DFT in our DFT code, in r²SCAN, PBEsol and LAK (the meta-GGA of Lebeda, Aschebrock and Kümmel), all on one structure. The junction's potential comes from a slab of 234 atoms, with about 15 Å or more of each crystal, k-points that span 57 Å or more, Fermi–Dirac occupations at 300 K and no search for lower electronic states. Each crystal's potential comes from a bulk run of its own. The plane waves fade out smoothly around 450 eV in r²SCAN, 360 eV in PBEsol and 570 eV in LAK. The conductance per area, G, is averaged over the electrons' energies at 300 K, with the atoms at rest, and is summed over 658 inequivalent k-points in r²SCAN, which the program refined. With G₁ and G₂ the perfect crystals' ballistic conductances, the specific resistance is 1/G − (1/G₁ + 1/G₂)/2, a formula that takes the arriving electrons' directions to be randomised. 1 fΩ m² is 10⁻¹⁵ Ω m². In r²SCAN, PBEsol and LAK we left out the program's second self-consistent run, at 300 K and on refined k-points.", "structure_found_by": "The clean boundary is flat, ordered and at 0 K. 546 trials on interatomic potentials, ranked by the learned potential PET-MAD, proposed its forms, at the crystal's own composition. r²SCAN relaxed the best in a periodic bicrystal, whose boundaries are about 12 Å apart, and this is the lowest that ended soundly, or the simplest that ties with it. It was then set between two perfect crystals at r²SCAN's lattice, which were held at the offset of that bicrystal's grains, and r²SCAN relaxed the 18 Å between them again, in a slab with about 7 Å or more of each.", "tests": "On 15 ordered grain boundaries in 11 conductors, 25 Å of each crystal in the slab changed the resistance by at most 0.5%. Relaxing a region about 10 Å thicker around each of those boundaries changed its resistance by at most 2%. As a second code, SIESTA with TBtrans repeated 200 of our smaller ordered boundaries in PBEsol, on the same structures and by the same formula. Of those, 95 had a guest, and 183 were drawn at random. It gave no result on 2 more. Our DFT code's whole resistance differed from SIESTA's by a median 1.3%, and by at most 20%.", "lab_check": "We found no usable measurement of the resistance of a boundary or fault in such a compound. On elemental metals' clean boundaries this method missed its lab check, as in earlier studies, since real polycrystals resisted up to several times as much.", "doubts": ["Some of these results are doubtful; see the notes after them."], "results": {"r²SCAN": {"specific_resistance_fOhm_m2": 3.5, "conductance_per_fOhm_m2": 0.1709, "perfect_crystal's_ballistic_conductance_per_fOhm_m2": 0.425, "percent_of_channels_reflected": 59.8, "program's_estimate_of_the_k_sum's_error_in_the_conductance_percent": 0.7}, "PBEsol": {"specific_resistance_fOhm_m2": 3.35, "conductance_per_fOhm_m2": 0.177, "perfect_crystal's_ballistic_conductance_per_fOhm_m2": 0.434, "percent_of_channels_reflected": 59.2, "program's_estimate_of_the_k_sum's_error_in_the_conductance_percent": 0.7}, "LAK": {"specific_resistance_fOhm_m2": 3.77, "conductance_per_fOhm_m2": 0.1611, "perfect_crystal's_ballistic_conductance_per_fOhm_m2": 0.41, "percent_of_channels_reflected": 60.8, "program's_estimate_of_the_k_sum's_error_in_the_conductance_percent": 0.7}}, "range_across_methods_as_percent_of_their_mean": 12.1, "resistivity_that_one_such_boundary_across_a_line_every_10_nm_would_add_uOhm_cm": {"r²SCAN": 35.0, "PBEsol": 33.5, "LAK": 37.7}, "copper_calculated_likewise": {"boundary": "Σ5 (210)[001] symmetric tilt boundary", "specific_resistance_fOhm_m2": {"r²SCAN": 0.142, "PBEsol": 0.14, "LAK": 0.146}, "this_boundary's_over_that": {"r²SCAN": 25, "PBEsol": 24, "LAK": 26}}, "the_boundary": {"about": "In r²SCAN, for the clean boundary in the periodic bicrystal. A bond joins unlike atoms within 3.22 Å. An atom is disturbed if its neighbours lie, as a root mean square, over a tenth of the shortest bond from their places in either grain.", "lattice_constants_A": [2.979, 2.979, 2.979], "energy_J_m2": 1.688, "excess_volume_A3_per_A2": 0.43, "repeat's_area_A2": 64.6, "the_boundary's_plane_is": "no mirror or glide plane", "disturbed_atoms_per_nm2": 35.6, "net_bonds_missing_per_nm2": 12.4, "shortest_distances_A": {"bicrystal": {"Al–Al": 2.49, "Al–Rh": 2.36, "Rh–Rh": 2.69}, "bulk": {"Al–Al": 2.98, "Al–Rh": 2.58, "Rh–Rh": 2.98}}}, "its_electrons": {"method": "r²SCAN", "percent_reflected_at_0.15_eV_below_the_Fermi_level_at_it_and_0.15_eV_above": [57, 60, 61]}, "structure": {"repeat_in_the_plane_A": [[7.2959, 0.0, 0.0], [-1.216, 8.8525, 0.0]], "lower_crystal": {"fills_the_heights_below_A": 3.036, "vectors_A": [[7.2959, 0.0, 0.0], [-1.216, 8.8525, 0.0], [-2.432, 1.6703, 0.4091]], "atoms_A": [["Rh", 4.263, 1.141, 5.593], ["Al", 4.263, 3.646, 6.206]]}, "atoms_between_A": [["Rh", 1.834, 8.827, 3.147], ["Al", 5.481, 0.809, 3.341], ["Rh", 0.616, 1.642, 3.547], ["Al", 3.05, 2.479, 3.748], ["Rh", 5.486, 3.315, 3.955], ["Al", 0.62, 4.149, 4.161], ["Rh", 3.046, 4.983, 4.357], ["Al", 5.484, 5.822, 4.567], ["Rh", 0.618, 6.658, 4.767], ["Al", 3.052, 7.495, 4.985], ["Rh", 5.488, 8.337, 5.184], ["Al", 1.834, 0.316, 5.404], ["Rh", 4.27, 1.151, 5.586], ["Al", 6.706, 1.979, 5.815], ["Rh", 1.839, 2.812, 5.992], ["Al", 4.286, 3.651, 6.2], ["Rh", -0.587, 4.486, 6.403], ["Al", 1.838, 5.333, 6.626], ["Rh", 4.27, 6.164, 6.781], ["Al", -0.583, 6.993, 7.017], ["Rh", 1.836, 7.844, 7.215], ["Al", 4.26, 8.681, 7.452], ["Rh", 0.63, 0.645, 7.655], ["Al", 3.053, 1.496, 7.869], ["Rh", 5.492, 2.318, 8.032], ["Al", 0.656, 3.141, 8.265], ["Rh", 3.087, 4.004, 8.398], ["Al", 5.501, 4.825, 8.69], ["Rh", 0.622, 5.675, 8.839], ["Al", 3.057, 6.515, 9.062], ["Rh", 5.506, 7.347, 9.212], ["Al", 0.626, 8.208, 9.578], ["Rh", 4.29, 0.204, 9.675], ["Al", 6.745, 0.965, 10.043], ["Rh", 1.86, 1.817, 10.112], ["Al", 4.313, 2.609, 10.366], ["Rh", 6.728, 3.417, 10.42], ["Al", 1.979, 4.325, 10.604], ["Rh", 4.345, 5.201, 10.883], ["Al", -0.631, 6.306, 11.23], ["Rh", 1.852, 6.872, 11.235], ["Al", 4.29, 7.735, 11.324], ["Al", 0.669, 2.07, 12.519], ["Rh", 0.656, 4.675, 12.533], ["Al", 5.555, 3.811, 12.547], ["Rh", 3.112, 2.959, 12.551], ["Al", 3.03, 0.322, 12.565], ["Rh", 5.519, 1.125, 12.657], ["Rh", -0.562, 8.342, 13.252], ["Al", 4.256, 7.56, 13.802], ["Rh", 1.851, 6.756, 13.928], ["Al", -0.63, 5.976, 14.094], ["Rh", 4.282, 5.071, 14.281], ["Al", 1.919, 4.224, 14.497], ["Rh", 6.712, 3.351, 14.677], ["Al", 4.301, 2.498, 14.729], ["Rh", 1.854, 1.711, 14.951], ["Al", 6.724, 0.866, 15.045], ["Rh", 4.279, 0.098, 15.444], ["Al", 0.615, 8.099, 15.547], ["Rh", 5.489, 7.234, 15.921], ["Al", 3.038, 6.406, 16.08], ["Rh", 0.617, 5.553, 16.325], ["Al", 5.479, 4.705, 16.455], ["Rh", 3.056, 3.867, 16.708], ["Al", 0.637, 3.019, 16.847], ["Rh", 5.487, 2.209, 17.072], ["Al", 3.036, 1.381, 17.238], ["Rh", 0.616, 0.539, 17.458], ["Al", 4.247, 8.579, 17.668], ["Rh", 1.822, 7.736, 17.901], ["Al", -0.595, 6.888, 18.114], ["Rh", 4.256, 6.049, 18.329], ["Al", 1.832, 5.211, 18.514], ["Rh", 6.693, 4.373, 18.723], ["Al", 4.271, 3.534, 18.912], ["Rh", 1.826, 2.699, 19.127], ["Al", 6.692, 1.87, 19.306], ["Rh", 4.256, 1.039, 19.528], ["Al", 1.819, 0.206, 19.72], ["Rh", 5.471, 8.223, 19.936], ["Al", 3.035, 7.386, 20.137], ["Rh", 0.606, 6.548, 20.354], ["Al", 5.472, 5.709, 20.554], ["Rh", 3.036, 4.871, 20.762], ["Al", 0.606, 4.036, 20.961], ["Rh", 5.471, 3.204, 21.16], ["Al", 3.037, 2.366, 21.373]], "upper_crystal": {"fills_the_heights_above_A": 21.47, "vectors_A": [[-7.2959, 0.0, 0.0], [1.216, -8.8525, 0.0], [2.432, -1.6703, 0.4091]], "atoms_A": [["Rh", 1.817, 7.712, 17.89], ["Al", 1.817, 5.206, 18.504]]}}, "notes_on_the_results": {"doubts": ["In the transmission's longer slab r²SCAN leaves a force of 0.12 eV/Å on a relaxed atom."]}, "run_times": ["r²SCAN relaxation between two leads, in our DFT code (156 atoms): 183 s on 32 vCPUs (AMD EPYC).", "r²SCAN transmission in our DFT code (234 atoms): 5,191 s on 32 vCPUs (AMD EPYC).", "PBEsol transmission in our DFT code (234 atoms): 4,859 s on 32 vCPUs (Intel Xeon).", "LAK transmission in our DFT code, in which at least one calculation stopped for want of memory (234 atoms): 637 s on 32 vCPUs (AMD EPYC).", "LAK transmission in our DFT code (234 atoms): 457 s on one H100."]}